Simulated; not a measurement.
{"formula": "FeSe2", "space_group": "Pnnm", "property": "point defect", "of": {"defect": "interstitial H"}, "method": {"name": "HSE06 supercell at one k-point, with the atoms held where r²SCAN left them after a search in PBEsol, and corrected for its size", "program": "VASP 6.6.1, with our DFT code for the band gap and the permittivities, our DFT code for the step to the valence-band top, and pydefect 0.10.1 for the correction", "known_error": "Hydrogen's levels were 0.09 eV from measured ones on average in eight semiconductors. Any check of this hybrid's levels against measurement, here or in the notes, used r²SCAN's step from the supercell's highest filled level to the valence-band top. None was repeated with the hybrid's own step, which is used here. That step is calculated in our DFT code, and is taken to be the same in VASP."}, "notes": ["Charges from +1 to −1 were calculated, in a supercell of 48 atoms whose images lie 9.6 Å apart. There, at one mean-value k-point, away from Γ, VASP relaxed twelve defect structures with PBEsol, and then, with r²SCAN, the best at each charge that the defect held. A relaxation stops, often at its first step in the second functional, once it is predicted to gain under 4 meV more in the first or 8 meV in the second, and that gain is counted. One that runs out of steps may have up to 50 meV left. The size correction (after Kumagai and Oba) uses a static permittivity of 18 to 27 by axis.", "Only the nearest neighbours are listed, so longer bonds may be left out.", "HSE06 may make the gap of a non-magnetic compound of Fe far too wide, as it does pyrite's by over 1 eV, so levels may lie nearer one edge or both than is given."], "caution": "Some of these results are doubtful; see the notes after them.", "structure": {"cell": {"a": 4.783, "b": 5.759, "c": 3.583}, "sites": [["Fe", "2a", 0, 0, 0], ["Se", "4g", 0.2133, 0.3697, 0]], "relaxed_in": "r²SCAN", "starting_structure": "a measured one from the Crystallography Open Database"}, "values": {"host_band_gap_eV": 1.59, "stable_charges": [1, -1], "transition_levels": [{"charges": "+1/-1", "above_valence_band_eV": 1.08, "below_conduction_band_eV": 0.51}]}, "ground_state": {"method": "r²SCAN", "program": "our DFT code", "energy_above_hull_meV_per_atom": null, "magnetic_order": "none"}, "notes_on_the_results": {"notes": ["VASP then ran HSE06 on three of the defect's structures and on the perfect cell, with the atoms held. Those are the states that were stable in r²SCAN or might become so, and the hybrid hasn't tested any other charge. The valence-band top is the perfect cell's highest level, moved by HSE06's own step from its k-point to the true top, and the gap of 1.6 eV is HSE06's by our DFT code. The step from the perfect cell's highest filled level to the valence-band top is 0.41 eV, by two HSE06 runs in our DFT code on r²SCAN's structures: the perfect supercell at its one k-point, and the crystal's own cell on a k-mesh. Having only one k-point shifts that level, usually downwards through the exact exchange, and counting the step from it cancels that error.", "As the Fermi level rises through the gap, the defect's charge goes from +1 to −1. (+1/−1) lies 1.08 eV above the valence-band top and 0.51 eV below the conduction-band bottom. It takes more than one electron at once (negative U), and there the charge 0 lies 0.27 eV higher.", "Counting from the valence-band top, the study from r²SCAN's energies, in the same gap, has (+1/−1) at 1.11 eV.", "At a charge of +1, it has 1 Fe at 1.49 Å. At a charge of −1, it has 1 Se at 1.53 Å.", "At a charge of 0, HSE06 leaves a force of 0.8 eV/Å, net of any in the perfect cell, on an atom of a localised state that misses being stable by 0.27 eV, so that state might gain up to some tenths of an eV by relaxing.", "The remaining notes are on the crystal's structure and ground state.", "At its size, the gap in r²SCAN is typically 20 to 40% too narrow, by our tests, and can be under half the real one."]}, "run_times": {"this_property": ["Our DFT code, r²SCAN single point (6 atoms, 90 k-points): 5 s on 4 vCPUs (AMD EPYC).", "Our DFT code, HSE06 single point with band energies (6 atoms, 192 k-points, bands at 8 k-points): 1.9 min on 16 vCPUs (AMD EPYC).", "Our DFT code, r²SCAN single point with band energies (6 atoms, 250 k-points, bands at 4 k-points): 8 s on 4 vCPUs (AMD EPYC).", "Our DFT code, r²SCAN DFPT Γ-point phonons, permittivity and Born charges with their ground state (6 atoms, 240 k-points, further k-points of its own for the field's response): 24 s on 16 vCPUs (AMD EPYC).", "pydefect, finite-size charge corrections, 14 runs: 2 to 3 s each on 4 vCPUs (AMD EPYC), summing to 29 s.", "Our DFT code, HSE06 single point of the perfect supercell for the step to the valence-band top (48 atoms, 1 k-point): 33 s on 16 vCPUs (Intel Xeon).", "Our DFT code, HSE06 single point with band edges for the step to the valence-band top (6 atoms, 210 k-points): 21 s on 16 vCPUs (Intel Xeon).", "Its runs, timed or not, include those on the perfect crystal, and the semilocal search for the defect's structures."]}}